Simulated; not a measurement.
{"formula": "BaSiN2", "space_group": "Cmce", "property": "point defect", "of": {"defect": "C on N's site", "site": ["N", "8e", 0.25, 0.4045, 0.25]}, "method": {"name": "r²SCAN supercell at one k-point, searched from several starting structures in PBEsol, relaxed in VASP, given its energies by single points in our DFT code, corrected for its size, and set against HSE06's band edges", "program": "VASP 6.6.1 for the supercells' structures, with our DFT code for their energies, our DFT code for the band edges and the permittivity, and pydefect 0.10.1 for the correction", "known_error": "Twenty-four acceptors' levels were 0.26 eV from measured ones on average, and mostly too deep; formation energies were 0.5 eV off for Schottky and Frenkel pairs, nearly all in halides, and a like calculation of neutral oxygen vacancies was 0.8 eV off. All those tests but the oxygen vacancies' had VASP's energies for the supercells, and not our DFT code's. The cells weren't relaxed again in our DFT code, which would usually change the energies only slightly. A capture's relaxation and emission peak are more sensitive to that."}, "notes": ["Each charge's spin was chosen at a k-point that splits degenerate levels, and in PBEsol unless another came close there, so a higher one may be the true one. Only the nearest neighbours are listed, so longer bonds may be left out. HSE06 often makes so wide a gap too narrow, by a few tenths of an eV or, in the widest, by over 2 eV, so levels may lie further from one edge or both than is given, and one just inside the true gap may be missed. The edges' error also passes into the formation energies of charged states, and of those with a shallow or localised carrier.", "The remaining notes are on the crystal's structure and ground state.", "The gap in r²SCAN is typically 20 to 30% too narrow, by our tests."], "values": {"host_band_gap_eV": 4.12, "stable_charges": [1, 0, -1], "transition_levels": [{"charges": "+1/0", "above_valence_band_eV": null, "below_conduction_band_eV": null}, {"charges": "0/-1", "above_valence_band_eV": 1.56, "below_conduction_band_eV": 2.57}], "formation_energy_with_fermi_level_at_valence_band_top_eV": {"+1": null, "0": 1.63, "-1": 3.18}, "formation_energy_with_fermi_level_in_mid_gap_eV": 1.12, "growth_for_these_energies": {"favours_the_defect": "most", "chemical_potentials_from_elements_at_0_K_eV": {"C": -0.08, "N": -2.21}, "in_equilibrium_with": ["solid BaC₆ from the Materials Project", "solid BaSi from the Materials Project", "solid SiC from the Materials Project"]}, "unpaired_electrons": {"+1": null, "0": 1, "-1": 0}, "capture_of_a_carrier": {"charge_before": 0, "captures": "electron", "zero_phonon_line_eV": 2.56, "relaxation_energy_eV": 0.65, "mean_phonon_energy_meV": 71, "huang_rhys_factor": null, "classical_barrier_to_nonradiative_capture_eV": null, "emission_peak_if_radiative_eV": 1.92, "emission_width_at_300_K_eV": 0.54}}, "structure": {"cell": {"a": 5.612, "b": 11.447, "c": 7.594}, "sites": [["Ba", "8f", 0, 0.1639, 0.0639], ["Si", "8f", 0, 0.0487, 0.6402], ["N", "8e", 0.25, 0.4045, 0.25], ["N", "8f", 0, 0.1012, 0.4201]], "relaxed_in": "r²SCAN", "starting_structure": "a measured one from the Crystallography Open Database"}, "ground_state": {"method": "r²SCAN", "program": "our DFT code", "energy_above_hull_meV_per_atom": 0, "magnetic_order": "none"}, "notes_on_the_results": {"notes": ["Charges from +1 to −1 were calculated, in a supercell of 64 atoms whose images lie 9.9 Å apart. There, at one mean-value k-point, away from Γ, VASP relaxed ten defect structures with PBEsol, and then, with r²SCAN, the best at each charge that the defect held. A relaxation stops, often at its first step in the second functional, once it is predicted to gain under 4 meV more in the first or 8 meV in the second, and that gain is counted. One that runs out of steps may have up to 50 meV left. The size correction (after Kumagai and Oba) uses a static permittivity of 14.2 to 15.8 by axis. Of two sites it is on the one that is lowest at a charge of −1, by 0.18 eV in PBEsol. Its other charges were started only there, and on another site its levels may differ.", "Aligned by the mean electrostatic potential, HSE06's valence-band top lies 0.57 eV below r²SCAN's, and its conduction-band bottom 0.21 eV above r²SCAN's, whose gap is 3.34 eV with the supercell's settings. Unless it is said below, a deep level stays put while those edges move, so its depth changes by that edge's shift.", "The formation energies and levels are from single points in our DFT code with r²SCAN, at the same k-point, on the structures that VASP relaxed: the perfect cell's and the defect's at charges of +1, 0 and −1. The elements' energies are our DFT code's too, as the chemical potentials are. The structures, the spins, the orbitals that decide which states count and the relaxation that follows a capture are VASP's. So are r²SCAN's own gap and band edges above.", "At a charge of −1, it has 2 Si at 1.77 Å, where N had 2 Si at 1.72 Å. At a charge of 0, with one unpaired electron and 57% of the atoms' spin on one C, it has 2 Si at 1.82 Å, where N had 2 Si at 1.72 Å. At a charge of +1, with two unpaired electrons and 52% of the atoms' spin on one C, it has 2 Si at 1.83 Å, where N had 2 Si at 1.72 Å.", "At a charge of 0 the defect can capture an electron from the conduction-band bottom, which frees 2.56 eV. The atoms then move, by 2.4 amu^½ Å in mass-weighted distance, and give 0.65 eV to phonons, so the emission peaks at 1.92 eV. Of that relaxation, 0.26 eV is the correction for the cell's size, mostly for the ions' polarisation beyond it. The motion and its forces are only those within the cell. By the forces that set off that motion, the phonons' mean energy is 71 meV. That makes the band 0.51 eV wide at half its height in the cold, and 0.54 eV at 300 K. The classical barrier to capture and the Huang–Rhys factor are too sensitive to the small forces that were left on the initial structure to be given. Any error in HSE06's gap passes into these energies. Stiff modes rule the phonons' mean energy, so a Huang–Rhys factor made from it would be a lower bound. In our tests in GaN, this method's emission peaks were 0.15 to 0.9 eV too low.", "N₂ is taken as no richer than at 1000 K and 1 bar, and all else is at 0 K. With the Fermi level less than 0.94 eV below the conduction-band bottom its energy is below zero, so it would form until it had pushed the Fermi level back.", "With two or more holes, this defect may have a lower structure than the search found, since the atoms around it can then bond or move in more ways than were tried. So the values that this is likeliest to change aren't given, and the others are for the structures that were found."]}, "run_times": {"this_property": ["Our DFT code, r²SCAN single point, 5 runs: from 7 s (16 atoms, 45 k-points) to 25 s (64 atoms, 1 k-point, spin-polarised) on 4 vCPUs, summing to 78 s.", "Our DFT code, HSE06 single point with band energies (16 atoms, 32 k-points, bands at 4 k-points): 44 s on 16 vCPUs (AMD EPYC).", "Our DFT code, r²SCAN single point with band energies (16 atoms, 90 k-points, bands at 4 k-points): 12 s on 4 vCPUs (AMD EPYC).", "Our DFT code, r²SCAN DFPT Γ-point phonons, permittivity and Born charges with their ground state (16 atoms, 45 k-points, further k-points of its own for the field's response): 33 s on 16 vCPUs (AMD EPYC).", "pydefect, finite-size charge corrections, 12 runs: 2 to 3 s each on 4 vCPUs (AMD EPYC), summing to 35 s.", "Its runs, timed or not, include those on the perfect crystal, and any on an element, but not those behind its hull of competing phases."]}}